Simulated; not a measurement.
{"title": "On fluorinated anatase TiO₂(101), with 10.3 F per nm², one Ti atom takes 2 Cl in exchange for the surface's halide", "sort": "ligand exchange", "process": "A model of a step in thermal atomic layer etching. Materials and reagents are varied systematically, so this pair needn't be a known or workable etch.", "surface": "fluorinated anatase TiO₂(101), with 10.3 F per nm². The reacting atom is one of the top Ti atoms, chosen for its bonds to F. It starts with 4 O and 2 F as neighbours, of which 1 F is terminal.", "notation": "Each energy is that of its equation's right side less the left, so it's negative where energy is released. What isn't in square brackets is a gas.", "series": [{"series": "On fluorides and fluorinated surfaces, a metal atom takes 2 Cl in exchange for the surface's halide", "what_changes": "the surface", "here": "fluorinated anatase TiO₂(101), with 10.3 F per nm²"}, {"series": "On fluorinated anatase TiO₂(101), with 10.3 F per nm², one Ti atom takes 2 of an anionic ligand in exchange for the surface's halide", "what_changes": "the ligand", "here": "Cl"}, {"series": "On fluorinated anatase TiO₂(101), with 10.3 F per nm², one Ti atom takes one Cl after another", "what_changes": "their number", "here": 2}], "method": {"slab": "The slab was cut from the bulk crystal, with 4 corrugated layers, of which the lowest is held. Some of the top layer's O were each exchanged for two F, at places that were sought with the learned potential PET-MAD and ranked in r²SCAN+rVV10. Its back has the same ending, which is held too. For this record DFT relaxed all but the 42 held atoms of the slab's 156 (Ti₄₈O₈₄F₂₄), in a periodic cell of 11.33 by 10.25 Å at 90° (1.16 nm²) that is 35 Å high.", "dft": "Plane-wave PAW DFT in our DFT code, with a cutoff of 570 eV (around which the plane waves fade out), a 2×2 mesh of k-points shifted from Γ by 0.5 and 0.5 of a step, Gaussian smearing of 0.02 eV and a dipole correction. Each gas is one molecule in a box, at the same cutoff. Structures were converged on r²SCAN+rVV10's own forces, to 0.03 eV/Å unless a doubt says otherwise, by our optimiser, in which a learned potential only chooses the next point. Each energy is then a single point with a search for lower electronic states, magnetic ones included. The values in HSE06-D3(BJ), rev-vdW-DF2, RPBE and ωB97M-V are such single points on r²SCAN+rVV10's structures, and not those methods' own minima or saddles. RPBE has no dispersion term, so can put a state that dispersion binds, as it does a large adsorbed molecule, far too high.", "search": "Each changed surface was searched with the potential PET-MAD-S 1.6, learned from r²SCAN without spin, with D3(BJ) added, in 144 to 576 relaxations from random starts, short hot dynamics, ligands placed anew and hops of anions. Only forms in which every ligand is whole and bonded to the reacting atom, and no other metal atom has moved by over 1.6 Å, were counted. Those counts include a deeper search, from new starts and with more moves of anions, for the surface with 2 Cl on its Ti atom and 2 F fewer and the surface without its Ti atom and 4 F. The vacancy was also searched without the limit on moves, which found nothing over 0.1 eV below the given form. More starts were then made from these states' forms and their relatives' (with other ligands, or more or fewer, on this slab or a like one), and most were first relaxed and ranked with a second learned potential. Such a start led DFT to the given form of [the surface without its Ti atom and 4 F]. This record's counts and times leave out that ranking, and the starts that weren't kept. Molecules' shapes and spins were searched with the learned potential OrbMol-v2. DFT relaxed the lowest one or few of each, and its own lowest is given. A lower form may exist."}, "known_errors": ["This sort missed our check against the temperatures at which chlorosilanes and TiCl₄ begin to etch fluoride powders, which tests only an order. Over 17 cases, the energy of an atom's whole removal from one flat face in r²SCAN+rVV10 put 28 of 38 like pairs (74%) in the measured order, where the mark was 75% and chance gives 50%. Those cases rest on seven slabs, and no other ligand or sort of surface was tested.", "A search with twice the effort and another seed led DFT to a form of one of the changed surfaces over 0.1 eV lower in 11 of 46 repeated cases (by up to 1.33 eV). Those repeats were made without any deeper search. On halides, slabs with 1.5 to 2.1 times the atoms changed 12 cases' energies by 0.076 eV on average (2.1% of their mean size), and by at most 0.22. VASP, on the same structures and where it found the same total moments, changed 26 cases' energies by 0.035 eV on average (1.3% of their mean size), and by at most 0.18. A finer k-mesh changed 24 cases' energies by 0.007 eV on average (0.2% of their mean size), and by at most 0.08.", "With two or more ligands on the atom, one search alone can miss a far lower form. ", "Molecules and crystals passed our check of the changes between like cases, against measured or tabulated enthalpies, which include the vibrations that these energies lack. r²SCAN+rVV10's mean errors, with their shares of the enthalpies' mean size, were 0.17 eV (5%) for 19 sublimations of halides, 0.10 eV (9%) for 13 gaseous dimers and adducts, 0.31 eV (33%) for 9 gas reactions that each exchange two to four F for Cl (half of it from InF₃ alone) and 0.33 eV (35%) for 4 reactions that form gaseous acetylacetonates. In the first two groups its values mostly lie above the enthalpies. On r²SCAN+rVV10's structures the four shares were 4, 8, 50 and 52% in HSE06-D3(BJ); 11, 10, 39 and 46% in rev-vdW-DF2; 43, 42, 41 and 53% in RPBE; 4, 5, 35 and 24% in ωB97M-V.", "Energies are electronic ones, extrapolated to no smearing, with no zero-point, thermal or entropy terms and no spin–orbit coupling. They hold for this slab and coverage, and the slab's size wasn't varied for this case.", "These are differences between minima. No barrier was calculated, nor any decomposition of the ligands, and each gas is the one written molecule, though some would condense or form larger ones."], "values": [{"quantity": "energy to take up the last ligand from its acid", "definition": "[the surface with 1 Cl on its Ti atom and 1 F fewer] + HCl → [the surface with 2 Cl on its Ti atom and 2 F fewer] + HF", "eV": {"r²SCAN+rVV10": 0.38, "HSE06-D3(BJ)": 0.21, "rev-vdW-DF2": 0.34, "RPBE": 0.57, "ωB97M-V": 0.37}, "agreement": "The 4 methods with dispersion agree on the sign, and span 0.17 eV, or 45% of r²SCAN+rVV10's value. RPBE, without dispersion, has the same sign as r²SCAN+rVV10."}, {"quantity": "energy for the atom to leave with its ligands", "definition": "[the surface with 2 Cl on its Ti atom and 2 F fewer] → [the surface without its Ti atom and 4 F] + TiF₂Cl₂", "eV": {"r²SCAN+rVV10": 3.37, "HSE06-D3(BJ)": 3.59, "rev-vdW-DF2": 2.73, "RPBE": 0.75, "ωB97M-V": 3.39}, "agreement": "The 4 methods with dispersion agree on the sign, and span 0.86 eV, or 26% of r²SCAN+rVV10's value. RPBE, without dispersion, has the same sign as r²SCAN+rVV10."}, {"quantity": "energy for the atom to leave as its plain halide", "definition": "[the starting surface] → [the surface without its Ti atom and 4 F] + TiF₄", "eV": {"r²SCAN+rVV10": 3.5, "HSE06-D3(BJ)": 3.53, "rev-vdW-DF2": 2.78, "RPBE": 1.11, "ωB97M-V": 3.47}, "agreement": "The 4 methods with dispersion agree on the sign, and span 0.75 eV, or 21% of r²SCAN+rVV10's value. RPBE, without dispersion, has the same sign as r²SCAN+rVV10."}, {"quantity": "energy of the whole removal from this site", "definition": "[the starting surface] + 2 HCl → [the surface without its Ti atom and 4 F] + TiF₂Cl₂ + 2 HF", "eV": {"r²SCAN+rVV10": 3.96, "HSE06-D3(BJ)": 3.89, "rev-vdW-DF2": 3.26, "RPBE": 1.63, "ωB97M-V": 4.0}, "agreement": "The 4 methods with dispersion agree on the sign, and span 0.74 eV, or 19% of r²SCAN+rVV10's value. RPBE, without dispersion, has the same sign as r²SCAN+rVV10."}, {"quantity": "energy to take up the last ligand from another reagent", "definition": "[the surface with 1 Cl on its Ti atom and 1 F fewer] + SiCl₄ → [the surface with 2 Cl on its Ti atom and 2 F fewer] + SiFCl₃", "eV": {"r²SCAN+rVV10": -0.16, "HSE06-D3(BJ)": -0.23, "rev-vdW-DF2": -0.14, "RPBE": 0.11, "ωB97M-V": -0.16}, "agreement": "The 4 methods with dispersion agree on the sign, and span 0.09 eV, or 56% of r²SCAN+rVV10's value. RPBE, without dispersion, has the opposite sign to r²SCAN+rVV10."}, {"quantity": "energy of the whole removal from this site by that reagent", "definition": "[the starting surface] + 2 SiCl₄ → [the surface without its Ti atom and 4 F] + TiF₂Cl₂ + 2 SiFCl₃", "eV": {"r²SCAN+rVV10": 2.88, "HSE06-D3(BJ)": 3.03, "rev-vdW-DF2": 2.3, "RPBE": 0.7, "ωB97M-V": 2.95}, "agreement": "The 4 methods with dispersion agree on the sign, and span 0.73 eV, or 25% of r²SCAN+rVV10's value. RPBE, without dispersion, has the same sign as r²SCAN+rVV10."}], "notes": ["In the search for the surface with 2 Cl on its Ti atom and 2 F fewer, the learned potential met a form 0.21 eV below its own lowest, in which a ligand was no longer bonded to the reacting atom, and which DFT didn't calculate. That form was passed over, so the state may be metastable.", "Around the vacancy, 1 of the surface's own O has changed site. That state's energy includes this, on which the methods can differ much."], "states": {"about": "All of these are r²SCAN+rVV10's, unless a key names another method. An atom's number is its place in the cell, and a bonded neighbour is any atom within about 1.3 times the sum of the covalent radii. A slab's gap and edges are those of the whole thin slab at its k-points, surface states and underside included, so they aren't the material's own. Those points omit Γ, so they can overstate even the slab's gap, and serve only to compare states. Where a molecule has no bound empty level, its LUMO is a state of its box. The dipole is the whole cell's, and is positive where its positive end is on top. Numbers differ from state to state. Positions are those of the reacting atom, its ligands and their bonded neighbours, or of the atoms around a vacancy, with the vacuum along +z.", "each": [{"state": "the starting surface", "formula": "Ti₄₈O₈₄F₂₄", "bonded_neighbours_Å": {"Ti144": "F156 1.75, F150 1.99, O138 1.93, O137 1.93, O131 1.97, O118 2.07"}, "bonds_that_tie_it_to_the_surface_Å": {"Ti144": [1.93, 1.93, 1.97, 1.99, 2.07]}, "bader_charges_e": {"Ti144": 2.42}, "gap_eV": {"r²SCAN+rVV10": 2.98, "HSE06-D3(BJ)": 4.13}, "band_edges_from_the_vacuum_eV": {"r²SCAN+rVV10": {"highest_filled": -9.61, "lowest_empty": -6.63}, "HSE06-D3(BJ)": {"highest_filled": -10.48, "lowest_empty": -6.35}}, "dipole_e_Å": -0.02, "positions_Å": "O118 7.54 7.32 17.61; O131 7.54 4.38 18.50; O137 9.43 5.88 19.04; O138 5.65 5.88 19.03; Ti144 7.54 6.17 19.33; F150 7.54 8.07 19.91; F156 7.54 5.75 21.02"}, {"state": "the surface with 1 Cl on its Ti atom and 1 F fewer", "formula": "Ti₄₈O₈₄ClF₂₃", "other_starts_relaxed_by_dft_lie_higher_by_eV": [0.15], "bonded_neighbours_Å": {"Ti144": "O138 1.93, O137 1.93, O131 1.96, O118 2.08, F150 1.99, Cl156 2.19"}, "bonds_that_tie_it_to_the_surface_Å": {"Ti144": [1.93, 1.93, 1.96, 1.99, 2.08]}, "ligands'_bonds_to_metal_atoms_Å": ["Cl: Cl156–Ti144 2.19"], "rise_from_its_starting_place_Å": 0.02, "bader_charges_e": {"Ti144": 2.32, "Cl156": -0.46}, "gap_eV": {"r²SCAN+rVV10": 2.68, "HSE06-D3(BJ)": 3.64}, "dipole_e_Å": 0.04}, {"state": "the surface with 2 Cl on its Ti atom and 2 F fewer", "formula": "Ti₄₈O₈₄Cl₂F₂₂", "bonded_neighbours_Å": {"Ti144": "O138 1.93, O137 1.93, O131 1.96, O118 2.13, Cl156 2.20, Cl155 2.40"}, "bonds_that_tie_it_to_the_surface_Å": {"Ti144": [1.93, 1.93, 1.96, 2.13]}, "ligands'_bonds_to_metal_atoms_Å": ["Cl: Cl155–Ti124 2.43, Cl155–Ti144 2.40", "Cl: Cl156–Ti144 2.20"], "rise_from_its_starting_place_Å": 0.08, "bader_charges_e": {"Ti144": 2.26, "Cl155": -0.58, "Cl156": -0.46, "sum over the ligands": -1.04}, "gap_eV": {"r²SCAN+rVV10": 2.54, "HSE06-D3(BJ)": 3.48}, "band_edges_from_the_vacuum_eV": {"r²SCAN+rVV10": {"highest_filled": -9.06, "lowest_empty": -6.52}, "HSE06-D3(BJ)": {"highest_filled": -9.7, "lowest_empty": -6.22}}, "dipole_e_Å": 0.06, "positions_Å": "O118 7.54 7.36 17.71; Ti124 7.54 9.20 18.27; O131 7.54 4.36 18.44; O137 9.42 5.87 19.04; O138 5.66 5.87 19.04; Ti144 7.54 6.08 19.41; Cl155 7.54 8.22 20.50; Cl156 7.54 5.19 21.42"}, {"state": "HCl", "formula": "HCl", "bonded_neighbours_Å": {"H1": "Cl2 1.28"}, "bader_charges_e": {"H1": 0.29, "Cl2": -0.29}}, {"state": "HF", "formula": "HF", "bonded_neighbours_Å": {"H1": "F2 0.92"}, "bader_charges_e": {"H1": 0.72, "F2": -0.72}}, {"state": "the surface without its Ti atom and 4 F", "formula": "Ti₄₇O₈₄F₂₀", "other_starts_relaxed_by_dft_lie_higher_by_eV": [0.09, 0.11, 0.27], "bonded_neighbours_Å": {"F151": "Ti123 1.98, Ti141 2.00", "O138": "Ti121 1.79, Ti140 1.85", "O118": "Ti124 1.79, Ti108 1.86", "O131": "Ti123 1.77, Ti121 1.84", "Ti123": "O131 1.77, O111 1.88, O115 1.97, O130 2.08, F151 1.98, F147 1.98", "Ti124": "O114 1.78, O118 1.79, O129 1.93, O127 1.93, O135 2.14", "Ti140": "O120 1.80, O137 1.84, O138 1.85, O134 1.94, O128 2.07", "Ti141": "F148 1.76, F151 2.00, F144 2.04, O134 1.86, O130 1.89, O117 2.06"}, "gap_eV": {"r²SCAN+rVV10": 2.94, "HSE06-D3(BJ)": 4.1}, "dipole_e_Å": 0.5, "positions_Å": "O118 18.85 7.41 17.59; Ti123 9.31 3.95 18.30; Ti124 18.87 9.12 18.12; O131 7.54 3.99 18.49; O138 16.89 5.73 19.19; Ti140 15.12 6.24 19.05; Ti141 11.41 6.06 19.31; F151 9.44 5.80 19.01"}, {"state": "TiF₂Cl₂", "formula": "TiCl₂F₂", "bonded_neighbours_Å": {"Ti1": "F2 1.74, F3 1.74, Cl4 2.18, Cl5 2.18"}, "bader_charges_e": {"Ti1": 2.23, "F2": -0.59, "F3": -0.59, "Cl4": -0.52, "Cl5": -0.52}, "homo_lumo_gap_eV": {"r²SCAN+rVV10": 4.44, "HSE06-D3(BJ)": 5.51}, "positions_Å": "Ti1 8.43 8.24 7.89; F2 8.56 8.92 9.49; F3 9.03 6.60 7.93; Cl4 9.63 9.41 6.51; Cl5 6.35 8.23 7.26"}, {"state": "TiF₄", "formula": "TiF₄", "bonded_neighbours_Å": {"Ti1": "F4 1.75, F5 1.75, F3 1.75, F2 1.75"}, "bader_charges_e": {"Ti1": 2.42, "F5": -0.61}}, {"state": "SiCl₄", "formula": "SiCl₄", "bonded_neighbours_Å": {"Si1": "Cl3 2.02, Cl2 2.02, Cl5 2.02, Cl4 2.02"}, "bader_charges_e": {"Si1": 3.03, "Cl5": -0.76}}, {"state": "SiFCl₃", "formula": "SiCl₃F", "bonded_neighbours_Å": {"Si1": "F2 1.57, Cl3 2.01, Cl4 2.01, Cl5 2.01"}, "bader_charges_e": {"Si1": 3.14, "F2": -0.86, "Cl5": -0.76}}]}, "run_times": ["r²SCAN+rVV10 relaxation in our DFT code, with the learned potential PET-MAD choosing the steps, 12 runs (151 to 156 atoms): 123 to 523 s each on 16 vCPUs (AMD EPYC, AMD EPYC 9755, Intel Xeon).", "r²SCAN+rVV10 single point in our DFT code, with a search for lower electronic states, 12 runs (151 to 156 atoms): 358 to 902 s each on 16 vCPUs (AMD EPYC, AMD EPYC 9755, Intel Xeon).", "search for low forms with the learned potential PET-MAD and D3(BJ), 7 runs (151 to 156 atoms): 1,284 to 4,869 s each on 16 vCPUs (AMD EPYC, Intel Xeon).", "search for low forms with the learned potential PET-MAD and D3(BJ) (156 atoms): 3,564 s on 32 vCPUs (AMD EPYC).", "rev-vdW-DF2 single point in our DFT code, with a search for lower electronic states, 5 runs (151 to 156 atoms): 239 to 424 s each on 16 vCPUs (AMD EPYC, AMD EPYC 9755, Intel Xeon).", "RPBE single point in our DFT code, with a search for lower electronic states, 5 runs (151 to 156 atoms): 233 to 353 s each on 16 vCPUs (AMD EPYC, AMD EPYC 9755, Intel Xeon).", "HSE06-D3(BJ) single point in our DFT code, with a search for lower electronic states, 3 runs (156 atoms): 43 to 48 s each on one H200.", "ωB97M-V single point in our DFT code, with a search for lower electronic states, 3 runs (156 atoms): 125 to 149 s each on one H200.", "search for a molecule's low forms with the learned potential OrbMol-v2, 6 runs (2 to 5 atoms): 9 to 18 s each on 8 vCPUs (AMD EPYC, Intel Xeon).", "r²SCAN+rVV10 relaxation of a molecule in our DFT code, with the learned potential OrbMol-v2 choosing the steps, 6 runs (2 to 5 atoms): 12 to 35 s each on 16 vCPUs (AMD EPYC).", "r²SCAN+rVV10 single point of a molecule in our DFT code, with a search for lower electronic states, 6 runs (2 to 5 atoms): 31 to 88 s each on 8 vCPUs (AMD EPYC).", "rev-vdW-DF2 single point of a molecule in our DFT code, with a search for lower electronic states, 6 runs (2 to 5 atoms): 18 to 62 s each on 8 vCPUs (AMD EPYC, Intel Xeon).", "RPBE single point of a molecule in our DFT code, with a search for lower electronic states, 6 runs (2 to 5 atoms): 9 to 35 s each on 8 vCPUs (AMD EPYC, Intel Xeon).", "HSE06-D3(BJ) single point of a molecule in our DFT code, with a search for lower electronic states, 4 runs (2 to 5 atoms): 17 to 28 s each on 8 vCPUs (AMD EPYC).", "ωB97M-V single point of a molecule in our DFT code, with a search for lower electronic states, 4 runs (2 to 5 atoms): 60 to 99 s each on 8 vCPUs (AMD EPYC).", "HSE06-D3(BJ) single point in our DFT code, with a search for lower electronic states, 2 runs (151 atoms): 55 s each on one H100.", "ωB97M-V single point in our DFT code, with a search for lower electronic states, 2 runs (151 atoms): 136 to 137 s each on one H100.", "HSE06-D3(BJ) single point of a molecule in our DFT code, with a search for lower electronic states, 2 runs (5 atoms): 9 to 11 s each on one H200.", "ωB97M-V single point of a molecule in our DFT code, with a search for lower electronic states, 2 runs (5 atoms): 10 to 16 s each on one H200."]}